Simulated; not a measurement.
{"formula": "Ti2ON2", "space_group": "P1", "property": "refractive index and optical absorption", "method": {"name": "r²SCAN by independent particles, moved to HSE06's gap, without excitons, local fields, phonons or spin–orbit coupling", "program": "dft", "known_error": "In our tests on 54 crystals with direct gaps over 1.2 eV, it missed the refractive index measured below the gap by 3% on average, while Abbe numbers were about a quarter too high, and absorption near the edge was often only half the measured."}, "notes": ["The onsets share the error of HSE06's gap. In our tests on 25 oxides of early transition metals to which it gave 2 to 4 eV, HSE06 missed the measured gap, mostly an edge of absorption, by 0.4 eV on average, and was usually too wide.", "The remaining notes are on the crystal's structure and ground state.", "The gap in r²SCAN is typically 20 to 30% too narrow, by our tests."], "caution": "Some of these results are doubtful; see the notes after them.", "values": {"refractive_index_at_long_wavelengths": 3.01, "electronic_permittivity": 9.06, "refractive_index_at_589_nm": 3.36, "refractive_index_at_589_nm_by_polarisation": {"at 49° from a": 3.29, "at 44° from a": 3.38, "at 39° from b": 3.41}, "birefringence_at_long_wavelengths": 0.065, "birefringence_at_589_nm": 0.122, "abbe_number": null, "onset_of_direct_absorption_at_1_per_μm_eV": 2.37, "onset_above_band_gap_eV": 0.36, "onset_of_direct_absorption_at_10_per_μm_eV": 2.89, "direct_absorption_at_589_nm_per_μm": 0.2, "efficiency_of_an_ideal_solar_cell_0.5_μm_thick_by_direct_absorption_percent": 14.1}, "structure": {"cell": {"a": 8.143, "b": 8.167, "c": 8.166, "alpha": 109.46, "beta": 109.45, "gamma": 109.35}, "sites": [["Ti", "1a", 0, 0, 0], ["Ti", "1a", 0.001, 0.4998, 0.4961], ["Ti", "1a", 0.048, 0.7117, 0.2386], ["Ti", "1a", 0.2145, 0.1704, 0.4411], ["Ti", "1a", 0.247, 0.4671, 0.2064], ["Ti", "1a", 0.2653, 0.9624, 0.6966], ["Ti", "1a", 0.2925, 0.755, 0.9482], ["Ti", "1a", 0.4672, 0.213, 0.1641], ["Ti", "1a", 0.4951, 0.9155, 0.3978], ["Ti", "1a", 0.518, 0.4263, 0.908], ["Ti", "1a", 0.5379, 0.7128, 0.7372], ["Ti", "1a", 0.703, 0.6738, 0.4447], ["Ti", "1a", 0.7501, 0.4589, 0.693], ["Ti", "1a", 0.7615, 0.9735, 0.2088], ["Ti", "1a", 0.7942, 0.2571, 0.9586], ["Ti", "1a", 0.9645, 0.2121, 0.6533], ["O", "1a", 0.0272, 0.2319, 0.9224], ["O", "1a", 0.1963, 0.9477, 0.919], ["O", "1a", 0.2053, 0.1918, 0.707], ["O", "1a", 0.492, 0.4788, 0.1592], ["O", "1a", 0.5131, 0.6846, 0.974], ["O", "1a", 0.7064, 0.1903, 0.6588], ["O", "1a", 0.8062, 0.7369, 0.7381], ["O", "1a", 0.9804, 0.7376, 0.4674], ["N", "1a", 0.0168, 0.4505, 0.2372], ["N", "1a", 0.0266, 0.5005, 0.7491], ["N", "1a", 0.2423, 0.6868, 0.1499], ["N", "1a", 0.2613, 0.2333, 0.2421], ["N", "1a", 0.2954, 0.7329, 0.6941], ["N", "1a", 0.3052, 0.9738, 0.4783], ["N", "1a", 0.4782, 0.6904, 0.4713], ["N", "1a", 0.4784, 0.4249, 0.6537], ["N", "1a", 0.5236, 0.1883, 0.9326], ["N", "1a", 0.5229, 0.0093, 0.2044], ["N", "1a", 0.7117, 0.4166, 0.4244], ["N", "1a", 0.7441, 0.9988, 0.9598], ["N", "1a", 0.7644, 0.9231, 0.436], ["N", "1a", 0.7902, 0.5117, 0.9731], ["N", "1a", 0.977, 0.9102, 0.1852], ["N", "1a", 0.987, 0.2363, 0.4241]], "relaxed_in": "r²SCAN", "starting_structure": "a calculated one from the Materials Project"}, "ground_state": {"method": "r²SCAN", "program": "dft", "energy_above_hull_meV_per_atom": 65, "magnetic_order": "none"}, "notes_on_the_results": {"notes": ["Every transition is moved up by 0.75 eV, which makes the least direct gap 2.01 eV, as in HSE06. That is also its band gap.", "The transition across r²SCAN's least direct gap, at Γ, is forbidden or nearly so: its Kane energy 2|p|²/m is under 0.01 eV. The first transition at that point whose mean Kane energy is 1 eV or more lies 0.92 eV higher.", "Direct absorption that is under 1 per μm, but can still matter in a thick piece, begins at the least direct gap of 2.01 eV.", "Some polarisation reaches 1 per μm at 2.22 eV, and at 2.68 eV all of them do, a spread of 0.46 eV. The first polarisation lies at 43° from c and the last at 52° from b, 83° apart.", "Up to 9 eV, the mean ε₂, smoothed by 0.1 eV, has peaks of 12 at 4.1 eV and 9.0 at 7.6 eV.", "Light of 589 nm lies above the direct gap, so the index there is the real part of a complex one, which we haven't tested and which can change fast with the wavelength. The mean index rises by 0.3554 from 656 to 486 nm, for an Abbe number of 6.7, which doesn't count, since the crystal absorbs at or near those wavelengths.", "Sunlight (AM1.5G) offers 14.5 mA/cm² above the band gap of 2.01 eV, of which a film 500 nm thick on a mirror, with no reflection at its front, absorbs 9.0. With only the radiative loss of a perfect absorber with that gap, a film's efficiency would be 14.1%.", "The remaining notes are on the crystal's structure and ground state.", "Another structure of this formula, one from the Materials Project in space group P1 too but with its atoms arranged differently, lies 6 meV per atom below the crystal."]}, "run_times": {"this_property": ["HSE06 single point with band energies (40 atoms, 48 k-points, bands at 4 k-points): 98 s on 32 vCPUs (Intel Xeon).", "r²SCAN single point with independent-particle optics (40 atoms, 48 k-points, 340 bands, k·p interpolation between the k-points): 2.6 min on 16 vCPUs (Intel Xeon).", "r²SCAN single point with independent-particle optics (40 atoms, 48 k-points, 1 k-point for the optics, 129 empty bands): 64 s on 16 vCPUs (Intel Xeon).", "Together these used 1.9 vCPU-hours."]}}